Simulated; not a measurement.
{"fragment": "Ti(N(CH3)2)Cl2", "formula": "TiC2H6NCl2", "face": "γ-TiAl(110)", "about": "Part of a network of reactions for the thermal atomic layer deposition of TiAl on itself. The slab was cut from the crystal at rev-vdW-DF2's lattice (a = 2.808, c = 4.064 Å), and is 8.4 Å thick, with its lowest 57% of atoms held and Al outermost. Its indices are those of the usual four-atom cell, whose a is √2 times that one. In rev-vdW-DF2 it had the lowest surface energy, by only 1 to 3%, of 8 endings of 5 low-index faces that aren't polar, each in its smallest cell, at chemical potentials midway between those of the film's equilibria with its two neighbouring solids. In rev-vdW-DF2's tests of this slab with Cl, CO and an adatom, a finer k-mesh than the energies' moved an energy of adsorption by up to 0.02 eV (1.3%), a wider cell (where the site was the same) by 0.02 eV (1.4%), and more held layers by 0.09 eV (6.0%), where the percentages are of those energies' mean size. The film is taken to be this form of the crystal, though it may grow in another, or be amorphous. The clean slab has no moment in rev-vdW-DF2, but r²SCAN+rVV10 has a magnetic state that is 5 meV an atom lower, which isn't used.", "method": "Plane-wave PAW DFT. rev-vdW-DF2 made the structures and vibrations, from starts that learned potentials proposed, and r²SCAN+rVV10, optB88-vdW and RPBE are single points on those structures. optB88-vdW is close kin to rev-vdW-DF2, so their agreement shows little, and RPBE has no dispersion, so it binds large fragments too weakly. A star marks what is adsorbed. Each fragment is alone in its cell on a clean face, where a film that grows is crowded and rough. Energies are electronic, with no zero-point energy unless they say so. The slab is Al48Ti36, with its lowest 48 atoms held, in a cell of 1.37 nm² by 25 Å, with a dipole correction. Its k-mesh is 2×2 shifted for structures and 3×3 for energies, which are extrapolated from a Gaussian smearing of 0.2 eV. Each energy had a search for lower electronic states. rev-vdW-DF2's also tested for a magnet, and the other methods have spin only where it found one. Free molecules and solids were relaxed in rev-vdW-DF2 too, in cells and meshes of their own, and each method has one cutoff for them and the slab. Atoms count as bonded within 1.22 times the sum of their covalent radii plus 0.1 Å, and hollows of different stacking aren't told apart. Wavenumbers are with the slab held still, so by the reduced mass the stretch of a bond to one of its atoms is too low, by up to about half where that atom is much the lighter.", "search": "The learned potential PET-MAD relaxed 112 starts, which were made by docking it at random sites. It then tried 96 changes to the lowest. Another learned potential relaxed 144 more starts. DFT relaxed 4 of the proposed structures.", "known_errors": ["Against 9 binding energies of H, O and small molecules on Ru, Rh and Ir, derived from measurements, the mean absolute error was 0.33 eV (29% of the mean size) in rev-vdW-DF2, 0.49 (43%) in r²SCAN+rVV10, 0.33 (29%) in optB88-vdW and 0.29 (25%) in RPBE. In rev-vdW-DF2, all of them were too strong. RPBE's error is mostly that of NH₃ and two alkanes, which it binds too weakly or not at all. In rev-vdW-DF2, 7 differences between them of over 0.2 eV (0.61 on average) were 25% off, and 100% had the right sign. So rev-vdW-DF2 missed our pass mark (0.2 eV and 25%, with differences under 50% off and 85% right in sign). Trends between faces are barely tested. No measured case had a halogen, a precursor or a large ligand, or was on Mo or a compound.", "In all 26 whole reactions that were checked against tabulated enthalpies (of metal halides, carbonyls and RuO₄), all four methods put the way from the gaseous precursor to the film too far uphill, by a mean 1.6 to 1.9 eV a molecule (47% to 57% of the mean size). Their spread doesn't show this error, and how it's shared among the steps is unknown.", "A random 75 early fragments were searched again, about three times as hard and from another seed. In rev-vdW-DF2 that found a state over 0.1 eV lower (3% of a mean formation energy) in 6 of them, by at most 0.8 eV. The larger ones among them had had about 50 to 65 starts on PET-MAD, where later ones have 112."], "formation_energy_eV": {"reaction": "Ti(solid) + 2 CH4(g) + NH3(g) + 2 HCl(g) → Ti(N(CH3)2)Cl2* + 3.5 H2(g)", "rev-vdW-DF2": -3.17, "r²SCAN+rVV10": -3.26, "optB88-vdW": -3.44, "RPBE": -1.56, "range": "1.88 eV, 66% of their mean size (0.27 eV without RPBE)", "signs": "agree"}, "in_rev-vdW-DF2": {"bonded": "Ti to 4 Al and 1 Ti; N to 1 Al; Cl to 1 Al", "bonds_to_the_slab_Å": {"Ti1–Ti(s)": [2.77], "Ti1–Al(s)": [2.8, 2.94, 2.96, 3.1], "N6–Al(s)": [1.99], "Cl11–Al(s)": [2.46]}, "own_bonds_Å": {"Ti1–N6": 2.1, "C2–N6": 1.48, "N6–C7": 1.48, "Ti1–Cl11": 2.38, "Ti1–Cl12": 2.26}, "bader_charge_e": -0.82, "bader_charges_e": {"Ti1": 1.29, "C2": 0.3, "N6": -1.35, "C7": 0.28, "Cl11": -0.75, "Cl12": -0.63}, "work_function_eV": {"clean": 4.29, "with_it": 4.2}, "d_band_centre_of_the_bonded_atoms_when_clean_eV": 1.13, "largest_move_of_a_slab_atom_Å": 0.2, "poses_and_their_eV_above_it_on_the_structures_mesh": [["Ti to 4 Al and 1 Ti; N to 1 Al; Cl to 1 Al", 0.0], ["Ti to 4 Al and 1 Ti; N to 1 Al; Cl to 1 Al (×2)", 0.04], ["Ti to 4 Al and 1 Ti; N to 1 Al; Cl to 1 Al (×2)", 0.06]], "structure_Å": "Ti1 0.00 0.00 1.55; C2 2.69 -0.63 2.92; H3 2.33 -0.35 3.92; H4 3.51 -1.36 3.03; H5 3.09 0.26 2.42; N6 1.60 -1.24 2.12; C7 1.16 -2.48 2.78; H8 2.00 -3.19 2.87; H9 0.36 -2.97 2.21; H10 0.78 -2.27 3.80; Cl11 -1.89 -1.05 2.53; Cl12 0.47 1.89 2.71; Ti(s) -0.10 0.06 -1.21; Al(s) 2.01 -1.37 0.17; Al(s) -2.22 -1.32 0.11; Al(s) 1.98 1.49 -0.03; Al(s) -2.21 1.48 -0.04"}, "run_times": ["a search for a fragment's poses with the learned potential PET-MAD (96 atoms): 1,140 s on 16 vCPUs (Intel Xeon).", "relaxations with a learned potential, and not DFT (96 atoms): 33 s on one shared H100.", "rev-vdW-DF2 relaxation of a slab, 5 runs (84 to 96 atoms): 24 to 291 s each on 16 vCPUs (AMD EPYC).", "rev-vdW-DF2 single point on a slab, with a search for lower electronic states, 4 runs (84 to 96 atoms): 22 to 777 s each on 16 vCPUs (AMD EPYC, Intel Xeon).", "r²SCAN+rVV10 single point on a slab, with a search for lower electronic states, 2 runs (84 to 96 atoms): 85 to 143 s each on 16 vCPUs (AMD EPYC).", "optB88-vdW single point on a slab, with a search for lower electronic states, 2 runs (84 to 96 atoms): 35 to 52 s each on 16 vCPUs (AMD EPYC).", "RPBE single point on a slab, with a search for lower electronic states, 2 runs (84 to 96 atoms): 26 to 54 s each on 16 vCPUs (AMD EPYC, Intel Xeon).", "rev-vdW-DF2 force constants of an adsorbate by finite differences in the DFT code, 2 runs (96 atoms): 597 to 1,366 s each on 16 vCPUs (AMD EPYC, Intel Xeon)."]}